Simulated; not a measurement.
{"material": "amorphous As₅₀Sn₁₅Te₃₅", "nominal_atomic_percent": {"As": 50.0, "Sn": 15.0, "Te": 35.0}, "how_its_cells_were_made": "A learned potential (a NEP) cooled 6 melts of about 100 atoms (starting temperature 1200 K) at 0.7 K/ps, under 0.3 GPa, and another, PET-MAD, annealed them. VASP, in r²SCAN+rVV10 without spin, then relaxed each glass's atoms and volume at 0 K. The melts were cooled under a load, which was chosen to bring six trial glasses near their measured densities. So fast a quench leaves more disorder than a real glass has, and the composition may really crystallise or unmix.", "cell": "Number 2 of 6. One cell's values scatter about the glass's.", "atoms_in_the_cell": {"As": 50, "Sn": 15, "Te": 35}, "structure": {"method": "A learned potential's quench, last relaxed in r²SCAN+rVV10 by our DFT code.", "cubic_cell_side_angstrom": 14.478, "positions_angstrom": {"As": [[3.45, 11.89, 10.02], [8.48, 9.93, 10.29], [14.44, 9.01, 3.35], [10.88, 9.73, 4.11], [11.37, 2.07, 4.81], [14.02, 3.45, 7.12], [4.66, 1.17, 0.81], [12.03, 4.23, 5.87], [8.77, 9.56, 13.41], [14.07, 5.02, 0.81], [6.16, 9.32, 10.89], [1.62, 8.29, 1.61], [6.26, 9.61, 13.35], [2.84, 0.57, 12.57], [13.77, 8.81, 7.16], [14.47, 3.17, 3.38], [2.04, 13.8, 10.61], [14.03, 6.5, 9.95], [12.04, 10.55, 7.67], [13.03, 0.19, 5.47], [3.81, 13.61, 1.97], [12.63, 6.75, 7.97], [1.12, 5.31, 6.74], [0.98, 5.42, 2.88], [8.52, 12.7, 2.94], [3.77, 2.96, 2.29], [1.67, 5.49, 9.1], [10.2, 8.96, 7.3], [6.98, 6.99, 10.81], [0.72, 9.42, 9.14], [12.48, 11.2, 5.32], [0.33, 9.04, 14.07], [8.14, 10.28, 7.88], [8.65, 10.8, 4.53], [2.1, 11.17, 7.97], [8.42, 2.59, 12.58], [3.54, 9.78, 1.88], [9.33, 9.17, 1.31], [13.65, 6.74, 3.98], [2.76, 11.15, 3.77], [9.12, 2.25, 5.97], [1.59, 1.86, 1.97], [10.69, 7.58, 9.31], [8.2, 0.1, 6.67], [2.06, 0.08, 3.6], [0.93, 2.25, 5.45], [7.54, 10.51, 2.36], [7.89, 0.39, 13.7], [11.08, 13.22, 5.25], [2.87, 3.63, 6.07]], "Sn": [[5.96, 13.33, 3.64], [8.64, 5.99, 7.61], [7.0, 4.06, 4.56], [11.79, 6.54, 12.82], [13.44, 0.95, 13.76], [9.67, 4.74, 1.69], [4.06, 7.18, 14.34], [0.0, 12.1, 11.43], [3.12, 11.6, 14.42], [6.75, 8.14, 4.56], [3.5, 13.97, 6.73], [5.72, 3.77, 13.41], [10.96, 12.08, 12.53], [0.36, 1.11, 9.17], [6.59, 1.44, 8.64]], "Te": [[5.32, 1.15, 5.1], [0.96, 2.39, 12.04], [7.17, 1.46, 1.55], [12.15, 6.63, 1.69], [9.09, 1.48, 10.32], [11.4, 10.74, 1.72], [0.39, 6.5, 13.22], [12.01, 9.0, 11.21], [5.68, 12.18, 13.27], [10.53, 3.33, 7.94], [0.46, 12.71, 14.33], [2.82, 7.82, 8.82], [4.95, 11.16, 5.19], [12.54, 4.53, 10.85], [6.41, 6.48, 1.5], [8.56, 6.92, 13.01], [4.72, 5.94, 11.67], [8.59, 12.48, 10.9], [6.47, 8.23, 7.56], [10.71, 3.29, 13.62], [10.05, 13.82, 0.18], [6.31, 4.33, 7.4], [0.12, 12.88, 7.7], [1.84, 9.14, 5.17], [5.48, 12.91, 8.65], [9.13, 6.18, 4.69], [13.99, 13.77, 3.15], [10.32, 13.43, 7.76], [2.31, 9.64, 12.44], [5.06, 1.56, 11.56], [10.97, 2.24, 2.24], [3.11, 2.12, 8.25], [12.46, 14.31, 11.26], [4.79, 6.05, 3.77], [3.02, 4.35, 0.15]]}}, "density": {"method": "The volume that VASP's r²SCAN+rVV10 gave after the learned potential's quench.", "known_error": "It was about 4% under the measured density in 32 chalcogenide glasses and films.", "g_per_cm3": 5.47}, "thermal_conductivity": {"method": "Calculated by the harmonic theory of Allen and Feldman, in r²SCAN+rVV10 without spin, by our plane-wave PAW DFT code. That relaxed the cell's atoms again at its volume, to 0.003 eV/Å, and found its force constants by perturbation theory, at 300 eV and Γ. They were interpolated to 4×4×4 wavevectors, with the long-ranged forces of the Born charges. A mode's diffusivity sums its couplings to the others by the heat flux, and we gave that sum's delta function a Gaussian's standard deviation of 0.34 meV, which is four spacings of the lower half of the modes. The modes have Bose–Einstein statistics, and the structure is frozen at every temperature. Anharmonicity, the long free paths of sound waves, any electrons' heat and a film's interfaces are left out.", "known_error": "It usually reads low, and it failed its check on changes. For about 35 chalcogenide glasses and films at room temperature, it gave a median of about 0.75 of the measured value, and 0.6 to 1.15 for eight in ten. Most bulk selenides read about 0.7, as did Ge₂Sb₂Te₅, the best-measured film, while one laboratory's films and two Te-rich glasses mostly read high. It followed the changes among bulk Ge–Ga–Se glasses, but among like tellurides it did worse than assuming none. Other temperatures are unchecked, and many such glasses soften or crystallise below 600 K.", "at_300_k_w_per_m_k": 0.148, "along_x_y_and_z_at_300_k_w_per_m_k": [0.142, 0.154, 0.148], "by_temperature_w_per_m_k": {"100 K": 0.138, "150 K": 0.144, "200 K": 0.146, "250 K": 0.147, "300 K": 0.148, "400 K": 0.149, "500 K": 0.149, "600 K": 0.149}}, "dielectric_response": {"method": "Perturbation theory in r²SCAN+rVV10 by our DFT code, on one shifted k-point, with the ions' part from the harmonic modes at Γ. One soft mode can dominate that part in a cell.", "known_error": "These weren't checked against measurements, and defect levels in a quenched cell's gap can inflate them. In 99 chalcogenide cells the electronic constant was a median 6% above that of a method in VASP, and the static one 9%. In this cell, the program warned that the k-points may be too few for this response.", "electronic_dielectric_constant": 19.3, "static_dielectric_constant": 30.4, "mean_born_charges_e": {"As": 0.27, "Sn": 3.08, "Te": -1.7}}, "run_times": ["r²SCAN+rVV10 relaxation, perturbation theory with a field and Allen–Feldman sums in our DFT code (100 atoms): 1,036 s on 16 vCPUs (AMD EPYC)."]}